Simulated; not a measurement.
{"formula": "SrScGe", "space_group": "P4/nmm", "property": "relaxed structure and formation energy", "method": {"name": "r²SCAN", "program": "dft", "known_error": "On alloys and other crystals with few anions or none in our tests, it missed measured formation enthalpies by 0.05 eV per atom and volumes by 1.5% on average. Its competing phases and elements may have used any of our builds. Put on one zero, their energies agreed within 0.13 meV per atom in nine of ten, but about one magnetic run in fifty ended in another state."}, "notes": ["A learned potential took the relaxation's first steps, and DFT finished it. No distortion of lower symmetry was looked for, except any that an order of spins or orbitals brings, so the crystal may be unstable against one.", "The hull is built from a list of measured and predicted phases of these elements, in the same method. Most of those were relaxed by a learned potential and then loosely by DFT, which in a few left the potential's cell as it was.", "In our tests the cohesive energies of 22 transition metals missed by 0.4 eV per atom on average, and a compound carries its elements' errors in proportion.", "Our list of phases has no other structure of this formula, so none was compared.", "r²SCAN can give a metal moments that are too large, or that the real one lacks, and can choose the wrong order."], "caution": "Some of these results are doubtful; see the notes after them.", "structure": {"origin_choice": 2, "cell": {"a": 4.543, "c": 7.994}, "sites": [["Sr", "2c", 0.25, 0.25, 0.3512], ["Sc", "2a", 0.75, 0.25, 0], ["Ge", "2c", 0.25, 0.25, 0.7811]], "relaxed_in": "r²SCAN", "before_relaxation": {"source": "a calculated one from the Alexandria database", "space_group": "P4/nmm", "origin_choice": 2, "cell": {"a": 4.566, "c": 8.004}, "sites": [["Sr", "2c", 0.25, 0.25, 0.3507], ["Sc", "2a", 0.75, 0.25, 0], ["Ge", "2c", 0.25, 0.25, 0.7828]]}}, "values": {"formation_energy_eV_per_atom": -0.714, "energy_above_hull_meV_per_atom": 36, "cohesive_energy_eV_per_atom": 3.95, "band_gap_eV": 0.0, "states_at_fermi_level_per_eV_per_atom": 0.12, "unenhanced_sommerfeld_coefficient_mJ_per_K2_per_mol_of_atoms": 0.29, "density_g_per_cm3": 4.13, "volume_Å3_per_atom": 27.5, "magnetic_order": "ferromagnetic", "kind_of_order_is_decided_in_this_method": false, "net_moment_μB_per_formula_unit": 1.0, "dimensions_of_bonding": 3, "is_polar": false, "nearest_neighbours_Å": {"Sc–Ge": 2.87, "Sr–Ge": 3.38}, "neighbours": {"Sr": "5 Ge (4 at 3.38 and 1 at 3.44 Å), 4 Sc at 3.61 Å and 4 Sr at 4.00 Å", "Sc": "4 Ge at 2.87 Å, 4 Sc at 3.21 Å and 4 Sr at 3.61 Å", "Ge": "4 Sc at 2.87 Å and 5 Sr (4 at 3.38 and 1 at 3.44 Å)"}, "lowest_mixture_of_other_formulas": [{"formula": "Sc5Ge3", "space_group": "P6_3/mcm", "share_of_atoms": 0.533, "formation_energy_eV_per_atom": -0.919, "structure_is_from": "the Materials Project"}, {"formula": "Sr2Ge", "space_group": "Pnma", "share_of_atoms": 0.4, "formation_energy_eV_per_atom": -0.649, "structure_is_from": "the Materials Project"}, {"formula": "Sr", "share_of_atoms": 0.067}], "energy_above_that_mixture_meV_per_atom": 36}, "notes_on_the_results": {"notes": ["The states at the Fermi level are averaged over about 0.1 eV. Its bands overlap so little that this average may be what gives it most of them, so they and the Sommerfeld coefficient are only rough.", "The formation energy is relative to fcc Sr (ferromagnetic in r²SCAN, unlike the real metal; the moments lower that metal by about 8 meV per Sr atom), hcp Sc (ferromagnetic in r²SCAN, unlike the real metal; the moments lower that metal by about 40 meV per Sc atom) and diamond Ge.", "The magnetic order is undecided, since the lowest states are too close to rank with confidence.", "It has no gap, as the valence and conduction bands overlap, by at least 0.19 eV."]}, "run_times": {"relaxation_and_ground_state": ["The learned potential PET-MAD, first guess at the structure, which DFT may not use (6 atoms): 11 s on 4 vCPUs (AMD EPYC).", "r²SCAN single point, 8 runs: from 7 s (6 atoms, 294 k-points, light settings) to 22 s (6 atoms, 512 k-points, spin-polarised) on 4 vCPUs (AMD EPYC), summing to 1.8 min.", "r²SCAN single point, 6 runs (spin-polarised): from 8 s (12 atoms, 256 k-points) to 24 s (24 atoms, 90 k-points, light settings) on 16 vCPUs (AMD EPYC), summing to 78 s.", "r²SCAN relaxation (6 atoms, 216 k-points, spin-polarised, 5 steps): 8 s on 16 vCPUs (AMD EPYC).", "r²SCAN single point (6 atoms, 294 k-points, spin-polarised, light settings): 56 s on 4 vCPUs (AMD EPYC).", "r²SCAN single point with band energies, 2 runs (6 atoms, 512 k-points, spin-polarised): 12 s (bands at 129 k-points) and 16 s (bands at 420 k-points) on 16 vCPUs (AMD EPYC).", "r²SCAN single point with band energies, 2 runs (6 atoms, 512 k-points, spin-polarised): 24 s (bands at 10 k-points) and 25 s (bands at 20 k-points) on 4 vCPUs (AMD EPYC).", "Together these used 45 vCPU-minutes."]}}